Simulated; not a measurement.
{"formula": "MnO(OH)", "space_group": "P2_1/c", "property": "Bader charges", "method": {"name": "r²SCAN+U (U = 1.7 eV on Mn), with Bader's analysis of the density", "program": "our DFT code", "known_error": "In our tests on over 100 crystals, our DFT code's and VASP's mean charges of an element differed by 0.01 e in the median, and by about 0.3 e at most, in perchlorates, where our DFT code's match a calculation with all the electrons."}, "notes": ["Sites are numbered by element in the order of the structure's list, and are given only where an element's atoms differ by 0.05 e or more.", "A Bader charge is not an oxidation state: in a salt it's usually smaller, and in an alloy it also counts how the atoms share the space.", "Our own script averages the atoms' charges, and gives any maximum of the density on a bond between two like atoms of a non-metal or metalloid to those atoms.", "The remaining notes are on the crystal's structure and ground state.", "In our tests on oxides, the gap in r²SCAN with a U missed measured ones by 0.5 eV on average, and was about as often too wide as too narrow.", "r²SCAN+U can choose the wrong magnetic order, or give one to a crystal that really has none."], "caution": "The crystal's structure or ground state is in some doubt; see the notes after the results.", "values": {"mean_charges_e": {"Mn": 1.84, "O": -1.24, "H": 0.63}, "charges_of_unlike_sites_e": {"O1": -1.2, "O2": -1.27}, "mean_basin_volumes_Å3": {"Mn": 8.1, "O": 12.4, "H": 1.3}}, "structure": {"cell": {"a": 5.308, "b": 5.3, "c": 5.315, "beta": 114.16}, "sites": [["Mn", "4e", 0.2362, 0.012, 0.2463], ["O", "4e", 0.1252, 0.1253, 0.8798], ["O", "4e", 0.3746, 0.6228, 0.1285], ["H", "4e", 0.2816, 0.5253, 0.2307]], "relaxed_in": "r²SCAN+U (U = 1.7 eV on Mn)", "starting_structure": "a measured one from the Crystallography Open Database"}, "ground_state": {"method": "r²SCAN+U", "program": "our DFT code", "energy_above_hull_meV_per_atom": 0, "magnetic_order": "antiferromagnetic"}, "notes_on_the_results": {"notes": ["The remaining notes are on the crystal's structure and ground state.", "In its magnetic order, a distortion shifts atoms by up to 0.02 Å, which is averaged out in the structure that is given."]}, "run_times": {"this_property": ["Our DFT code, r²SCAN+U single point with Bader charges (32 atoms, 160 k-points, spin-polarised): 66 s on 16 vCPUs (AMD EPYC)."]}}